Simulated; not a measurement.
{"material": "Cmcm TiSi₂(021) on Pm-3m PrHg(110)", "family": "joints between two conductors", "design": {"substrate": "PrHg", "film": "TiSi2 Cmcm", "fit": 1}, "method": "One abrupt interface between two stoichiometric slabs in vacuum, at 0 K, with the film strained to the substrate. Indices are on the axes of each space group's standard setting. Each crystal was relaxed beforehand in r²SCAN+rVV10 in VASP. The learned potential PET-MAD ranked its faces and endings, and with D3 chose the arrangement, and but for magnetic metals and some other magnets set the film's thinning and inner displacements and each slab's far face, which DFT holds as they are. r²SCAN+rVV10 in our DFT code (PAW, 480 eV, dipole correction) relaxed up to 6 Å on each side of the interface, and the same atoms of each slab alone, for up to three pairs of endings. The values are those of the pair with the highest work of separation less the cost of its two cuts, which is the potential's less what the bare slabs gain in DFT.", "check_against_measurements": {"summary": "The works were compared with published values for 30 pairs. The 6 pairs of solid elements, whose values rest on estimated surface energies, were 0.27 J/m² off (root mean square), but the 24 of a metal on a carbide, nitride or boride, mostly measured as liquid drops and then raised by 28% (the median by which the solid metals' calculated surface energies exceed their liquids' measured surface tensions), were 1.3 J/m² too high on average, and their differences hardly beat predicting none (1.15 against 1.26 J/m²). The work functions of 41 faces, nearly all of elements, were 0.31 eV off, and 0.11 eV too low on average. Works between other compounds, and the distance, are unchecked. About a fifth of the library was added after this comparison: most of its magnets, ordered alloys and semimetals, every crystal of over 24 atoms, and those with Pr, Nd or a noble gas.", "properties": {"work of separation": {"bar": "missed, with an error in a change of 1.18 J/m², against a bar of 0.45 and 1.44 for predicting no change", "least_change_taken_as_resolved": "1.45 J/m²"}, "contact potential": {"bar": "missed, with an error in a change of 0.41 eV, against a bar of 0.30 and 0.82 for predicting no change", "least_change_taken_as_resolved": "0.45 eV"}}}, "warnings": ["The 4f electrons of Pr are held in the core, as for a trivalent atom, by pslibrary's PAW files with an added f projector that was set by agreement with VASP.", "Nothing tests how far the two crystals would react in time, or whether this interface could be grown. Other faces, endings or oxygen contents can give very different values."], "substrate": {"formula": "PrHg", "space_group": "Pm-3m", "lattice_lengths_A": [3.825, 3.825, 3.825], "face": "(110)", "cells_in_the_ending": 1, "outer_planes_before_relaxing": "PrHg, PrHg at 2.7 Å", "on_the_relaxed_bare_face": "each element's outermost atom lies at a depth of 0.0 Å for Pr and 0.1 Å for Hg", "bare_work_function_eV": 3.39}, "film": {"formula": "TiSi2", "space_group": "Cmcm", "lattice_lengths_A": [3.522, 13.501, 3.563], "face": "(021)", "cells_in_the_ending": 1, "outer_planes_before_relaxing": "Si, Si at 0.4 Å, Ti₂ at 1.2 Å, Si at 1.9 Å", "on_the_relaxed_bare_face": "each element's outermost atom lies at a depth of 0.0 Å for Si and 1.0 Å for Ti", "note": "The lattice lengths are the unstrained crystal's, and the bare levels the strained film's.", "bare_work_function_eV": 4.93}, "fit": "3 cells of TiSi₂(021) on 4 of PrHg(110), with [3-12] along [1-12], in 82.8 Å² and 112 atoms; the film is strained by +2.4% and +0.2% in the plane and −0.6% along its normal", "values": {"work_of_separation_J_per_m2": 2.34, "shortest_distance_across_A": 2.57, "contact_potential_eV": 1.54}, "standard_errors": {}, "definitions": {"work_of_separation_J_per_m2": "The energy to part the interface into two relaxed slabs, with the film still strained.", "shortest_distance_across_A": "The shortest distance between an atom of the substrate and one of the film.", "contact_potential_eV": "The film's work function less the substrate's, on the bare faces that join."}, "search": ["the learned potential PET-MAD, with D3's dispersion, relaxed 32 placings, and has a work of separation of 2.57 J/m² for this one", "PrHg ends, before relaxing and in one cell of its face, in PrHg, PrHg at 2.7 Å", "TiSi₂ ends, before relaxing and in one cell of its face, in Si, Si at 0.4 Å, Ti₂ at 1.2 Å, Si at 1.9 Å", "the potential has no spin, and was given La in place of Pr"], "other_endings": [], "bonding": "shortest distance across 2.57 Å (Si–Hg, the film's atom first); contacts within 1.17 times their covalent radii and 0.7 Å of both atoms' shortest: Si–Hg 4.8 per nm² at 2.57–2.73 Å, Si–Pr 12.1 per nm² at 2.84–3.18 Å, Ti–Pr 4.8 per nm² at 3.30–3.34 Å", "structure": {"cell_A": [[7.65, 5.41, 0.0], [-7.65, 5.41, 0.0], [0.0, 0.0, 38.4]], "symbols": "Pr Hg Pr Hg Pr Hg Pr Hg Pr Hg Pr Hg Pr Hg Pr Hg Pr Hg Pr Hg Pr Hg Pr Hg Pr Hg Pr Hg Pr Hg Pr Hg Pr Hg Pr Hg Pr Hg Pr Hg Si Si Ti Ti Si Si Si Si Ti Ti Si Si Si Si Ti Ti Si Si Si Si Ti Ti Si Si Si Si Ti Ti Si Si Si Si Ti Ti Si Si Si Si Ti Ti Si Si Si Si Ti Ti Si Si Si Si Ti Ti Si Si Si Si Ti Ti Si Si Si Si Ti Ti Si Si Si Si Ti Ti Si Si", "substrate_atoms": 40, "positions_from_the_learned_potential_A": [[-3.83, 5.39, 6.73], [-1.92, 8.1, 6.92], [-3.82, 8.11, 9.65], [-1.9, 5.41, 9.41], [-3.83, 5.41, 12.36], [-1.91, 8.11, 12.36], [3.62, 2.69, 15.23], [-1.9, 5.34, 15.21], [-3.89, 5.0, 18.13], [-2.35, 8.1, 17.9], [-0.0, 10.8, 6.73], [1.91, 2.69, 6.92], [0.0, 2.7, 9.65], [-5.73, 5.41, 9.41], [0.0, 0.0, 12.36], [1.91, 2.7, 12.36], [0.19, 2.69, 15.3], [-5.79, 5.25, 15.18], [0.02, 10.32, 18.35], [1.96, 2.69, 18.14], [-0.0, 5.39, 6.73], [1.91, 8.1, 6.92], [0.0, 8.11, 9.65], [1.92, 5.41, 9.41], [0.0, 5.41, 12.36], [1.91, 8.11, 12.36], [-0.3, 8.09, 15.07], [1.86, 5.53, 15.2], [0.05, 5.89, 18.39], [1.91, 8.1, 17.22], [3.82, 5.39, 6.73], [-1.92, 2.69, 6.92], [3.83, 8.11, 9.65], [5.75, 5.41, 9.41], [3.83, 5.41, 12.36], [-1.91, 2.7, 12.36], [-3.67, 2.68, 14.96], [5.76, 5.44, 15.21], [3.77, 5.78, 18.12], [-1.31, 2.7, 17.99], [0.2, 0.88, 31.67], [-3.94, 6.29, 31.28], [-1.39, 2.68, 30.63], [1.83, 2.68, 30.4], [-3.21, 8.09, 29.8], [-0.01, 0.88, 29.36], [-5.41, 6.29, 28.59], [-2.34, 2.68, 28.18], [0.23, 2.68, 27.52], [3.54, 2.68, 27.25], [6.1, 6.29, 26.64], [-6.08, 6.29, 26.27], [-3.84, 6.28, 25.44], [-0.73, 2.68, 25.07], [1.84, 2.68, 24.44], [-2.49, 8.09, 24.2], [0.06, 0.87, 23.51], [-4.49, 6.32, 23.15], [-2.32, 2.68, 22.34], [0.88, 2.68, 21.91], [3.5, 2.68, 21.32], [-0.97, 0.93, 21.12], [-5.95, 6.33, 20.38], [-2.42, 6.39, 20.09], [0.2, 8.09, 31.67], [3.71, 8.09, 31.28], [6.26, 4.48, 30.63], [-5.82, 4.48, 30.4], [-3.21, 4.48, 29.8], [-0.01, 8.09, 29.36], [2.24, 8.09, 28.59], [5.31, 4.49, 28.18], [0.23, 9.89, 27.52], [-4.11, 4.48, 27.25], [-1.55, 8.09, 26.64], [1.57, 8.09, 26.27], [3.81, 8.09, 25.44], [-0.72, 9.9, 25.08], [-5.81, 4.5, 24.44], [-2.51, 4.48, 24.2], [0.1, 8.09, 23.53], [3.11, 8.09, 23.16], [5.43, 4.48, 22.41], [0.89, 9.91, 21.86], [-4.18, 4.52, 21.42], [-0.89, 8.09, 21.18], [1.74, 8.11, 20.2], [-2.89, 2.68, 20.04], [0.2, 4.49, 31.67], [3.71, 4.49, 31.28], [-1.39, 6.29, 30.63], [1.83, 6.29, 30.4], [4.44, 6.29, 29.8], [-0.01, 4.48, 29.36], [2.24, 4.48, 28.59], [-2.34, 6.29, 28.18], [0.23, 6.29, 27.52], [3.54, 6.29, 27.25], [-1.55, 4.49, 26.64], [1.57, 4.49, 26.27], [3.81, 4.48, 25.44], [-0.72, 6.29, 25.08], [1.84, 6.27, 24.44], [5.14, 6.3, 24.19], [0.06, 4.5, 23.51], [3.16, 4.45, 23.14], [-2.22, 6.29, 22.41], [0.89, 6.28, 21.85], [3.47, 6.25, 21.41], [-0.98, 4.42, 21.11], [1.71, 4.43, 20.38], [5.23, 4.39, 20.09]], "relaxed_positions_A": [[-3.83, 5.39, 6.73], [-1.92, 8.1, 6.92], [-3.82, 8.11, 9.65], [-1.9, 5.41, 9.41], [-3.83, 5.41, 12.36], [-1.91, 8.11, 12.36], [3.75, 2.7, 15.16], [-1.97, 5.33, 15.05], [-3.99, 5.12, 17.95], [-2.11, 8.1, 17.78], [-0.0, 10.8, 6.73], [1.91, 2.69, 6.92], [0.0, 2.7, 9.65], [-5.73, 5.41, 9.41], [0.0, 0.0, 12.36], [1.91, 2.7, 12.36], [0.05, 2.7, 15.07], [-5.78, 5.37, 15.02], [-0.09, 10.66, 17.91], [1.87, 2.69, 17.85], [-0.0, 5.39, 6.73], [1.91, 8.1, 6.92], [0.0, 8.11, 9.65], [1.92, 5.41, 9.41], [0.0, 5.41, 12.36], [1.91, 8.11, 12.36], [-0.17, 8.11, 14.97], [1.87, 5.44, 15.02], [-0.09, 5.54, 17.91], [1.62, 8.1, 17.48], [3.82, 5.39, 6.73], [-1.92, 2.69, 6.92], [3.83, 8.11, 9.65], [5.75, 5.41, 9.41], [3.83, 5.41, 12.36], [-1.91, 2.7, 12.36], [-3.87, 2.7, 15.04], [5.68, 5.48, 15.05], [3.66, 5.67, 17.95], [-1.64, 2.69, 17.59], [0.3, 0.89, 31.51], [-3.83, 6.3, 31.12], [-1.29, 2.69, 30.47], [1.94, 2.69, 30.24], [-3.11, 8.1, 29.65], [0.09, 0.88, 29.21], [-5.3, 6.3, 28.44], [-2.24, 2.69, 28.02], [0.33, 2.69, 27.37], [3.64, 2.69, 27.1], [6.2, 6.3, 26.49], [-5.97, 6.3, 26.12], [-3.73, 6.29, 25.29], [-0.62, 2.69, 24.88], [1.97, 2.69, 24.28], [-2.37, 8.1, 24.0], [0.21, 0.88, 23.34], [-4.35, 6.35, 22.98], [-2.21, 2.69, 22.04], [1.05, 2.69, 21.64], [3.67, 2.69, 21.09], [-0.8, 0.9, 20.96], [-5.88, 6.3, 20.14], [-2.29, 6.35, 19.86], [0.3, 8.1, 31.51], [3.82, 8.1, 31.12], [6.36, 4.49, 30.47], [-5.71, 4.49, 30.24], [-3.11, 4.49, 29.65], [0.09, 8.1, 29.21], [2.35, 8.1, 28.44], [5.41, 4.49, 28.02], [0.33, 9.9, 27.37], [-4.01, 4.49, 27.1], [-1.45, 8.1, 26.49], [1.68, 8.1, 26.12], [3.92, 8.1, 25.29], [-0.6, 9.9, 24.89], [-5.66, 4.51, 24.28], [-2.39, 4.48, 23.99], [0.24, 8.1, 23.34], [3.28, 8.1, 22.99], [5.55, 4.47, 22.19], [1.06, 9.91, 21.69], [-4.02, 4.58, 21.24], [-0.7, 8.1, 20.95], [1.95, 8.1, 20.14], [-3.03, 2.69, 19.76], [0.3, 4.49, 31.51], [3.82, 4.49, 31.12], [-1.29, 6.29, 30.47], [1.94, 6.29, 30.24], [4.54, 6.3, 29.65], [0.09, 4.49, 29.21], [2.35, 4.49, 28.44], [-2.24, 6.3, 28.02], [0.33, 6.29, 27.37], [3.64, 6.29, 27.1], [-1.45, 4.49, 26.49], [1.68, 4.49, 26.12], [3.92, 4.49, 25.29], [-0.6, 6.29, 24.89], [1.99, 6.28, 24.28], [5.26, 6.3, 23.99], [0.21, 4.5, 23.34], [3.3, 4.44, 22.98], [-2.1, 6.32, 22.19], [1.06, 6.28, 21.69], [3.63, 6.21, 21.24], [-0.8, 4.48, 20.96], [1.77, 4.49, 20.14], [5.36, 4.44, 19.86]], "largest_force_eV_per_A": 0.025}, "run_times": ["structure search with the learned potential PET-MAD and D3 (112 atoms): 249 s on 16 vCPUs (AMD EPYC).", "r²SCAN+rVV10 relaxation of a slab in our DFT code, 3 runs (40 to 112 atoms): 74 to 659 s each on 16 vCPUs (Intel Xeon).", "r²SCAN+rVV10 single point of a slab in our DFT code, 3 runs (40 to 112 atoms): 59 to 199 s each on 16 vCPUs (Intel Xeon)."]}